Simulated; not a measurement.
{"defect": "interstitial H", "place": "1.2 Å from the electrode's outer plane at interface 1", "stack": "amorphous HfO₂ between W(110) electrodes with 6.2 more O per nm²", "series": ["Interstitial H, in a stack of amorphous HfO₂ between W(110) electrodes with 6.2 more O per nm², by its depth", "Interstitials at interface 1, in a stack of amorphous HfO₂ between W(110) electrodes with 6.2 more O per nm², by the element", "Interstitial H at the interface, for amorphous HfO₂ between electrodes, by the electrode"], "model": "The clean cell has 250 atoms and an area of 114 Å², with sides of 10.4 and 11.0 Å. It repeats the electrode and the oxide with no vacuum, so it's a shorted capacitor with two interfaces, whose outer planes of metal are 19.9 Å apart. The electrode is 5 atomic planes of bcc W(110). It has r²SCAN's lattice. The oxide has 7 O atoms beyond its formula for each interface. So thin a glass lies partly in layers along the electrodes. The learned potential PET-MAD melted the oxide and cooled it over 19 ps to its bulk's density, with springs that kept the electrode whole and the layers from mixing. r²SCAN took the lowest of 3 such stacks, tried 28 local disturbances on it (none of the last round lowered it by over 0.06 eV), and relaxed its atoms and period. It is one model, and a real interface has many structures. A barrier comes from a straight line through the oxide's inner potentials, extended towards the metal, though in a glass they can bend. ", "method": "Plane-wave PAW DFT, with waves that fade out about a cutoff of 510 eV and end at 561, a shifted 2×2×1 k-mesh and 0.2 eV of Gaussian smearing, extrapolated to none. The meta-GGA r²SCAN relaxed all the atoms. The screened hybrid HSE06, the meta-GGA LAK and the GGA PBEsol are single points on its structures. Each functional's last run had a search for lower electronic states, and a free spin unless a note says otherwise. A hybrid gives the oxide the widest gap of these, and is the least suited to the metal. The learned potential PET-MAD tried it in 14 voids of this region, and relaxed 27 more starts around the best. r²SCAN relaxed 5 of the resulting forms. Before r²SCAN's lowest form was chosen, another learned potential relaxed 64 distortions of the best so far, and r²SCAN relaxed 1 of the new forms that it gave. The lattice is the clean stack's. Every formation energy includes r²SCAN's step to a 4×4×1 mesh, which is +0.06 eV. The oxide's band edges are its bulk's in the same functional, lined up by the potential at its inner atoms. A glass's lie in the tails of its bands. The cell is neutral, so any charge on the defect comes from the electrodes, whose Fermi level sets it. Every value is for this cell's 8.8 × 10¹³ defects per cm², with no correction to a lone defect. Inside the oxide that density favours smaller charges, lowers a positive defect's levels and raises a negative one's. No value has vibrations or temperature.", "known_errors": "Against 10 measured barriers for electrons, in stacks with stoichiometric interfaces, HSE06 was 1.34 eV off on average (42% of their size), mostly too low. That failed our check, as it did no better between like cases than predicting no change. Against 8 measured barriers for electrons, in stacks with oxidised interfaces, HSE06 was 0.80 eV off on average (25% of their size), mostly too low. That failed our check, as it did no better between like cases than predicting no change. A defect's shift of the barrier had the measured sign in 9 of 9 cases in HSE06, as a median over sites, though 7 of those medians were under 0.1 eV. No formation energy or size of a shift was checked. Where this model's barriers differ from a real gate's, a defect inside the oxide can take another charge there, and its energy differs by about its charge times that. In r²SCAN, doubling the cell's area (at one k-point) lowered the formation energies of charged defects inside the oxide by 0.07 to 0.21 eV in HfO₂ (four cases, averaging 3.5% of their mean size) and by 0.4 to 0.5 eV in SiO₂ (three, 23%). It moved two in amorphous Al₂O₃ by −0.1 and +0.7 eV, the second of which had rebuilt the small cell's glass, and two at an interface by up to 0.06 eV. A harder search, from other random starts, agreed within 0.02 eV in 22 of 23 sampled cases, and lowered one O vacancy in a glass by 1.4 eV (23%). Both used only PET-MAD. Further starts from another learned potential lowered 5 of 50 cases by over 0.1 eV, by a median of 0.4 eV (19%) and up to 4.8, and the method says whether this case had those. No search annealed, so a lower form can still be missed, above all in a glass.", "conventions": "A formation energy exchanges atoms with H₂ molecules. Edges and peaks count from the Fermi level, and the near atoms' places from the defect, with z rising through the oxide from interface 1 to 2. The barrier runs from the Fermi level to the oxide's conduction edge. The bands' shift fades towards a far electrode because the two are shorted. The barrier's shift follows that of the bands back to the nearer interface, and a positive one raises the electrode's effective work function. A peak is one in the density of Kohn–Sham states on the oxide's atoms near the defect, between −5 and +2.8 eV, and isn't a charge transition level. An orbital of both spins that lay wholly on those atoms would count as two states.", "formation_energy_eV": {"HSE06": -0.51, "LAK": -0.5, "r²SCAN": -0.54, "PBEsol": -0.64}, "shift_of_that_barrier_eV": {"HSE06": 0.01, "LAK": 0.02, "r²SCAN": 0.02, "PBEsol": 0.02}, "agreement_of_the_functionals": {"formation_energy": "the same sign in all, with a spread of 0.14 eV, or 26% of its mean size", "shift_of_the_barrier": "within 0.02 eV of zero in all, with a spread of 0.01 eV"}, "relaxed_structure": {"r²SCAN": {"bonds_angstrom": {"H251": {"W68": 1.85, "W72": 1.9}}, "new_bonds_between_host_atoms_angstrom": {"O125–Hf146": 2.79}, "broken_bonds_angstrom": {"W79–O134": 2.77}, "largest_move_of_a_host_atom_angstrom": {"within 5 Å": 0.34, "beyond": 0.25}, "near_atoms_angstrom": {"H251": [0.0, 0.0, 0.0], "W68": [-0.62, 1.26, -1.22], "W72": [-0.38, -1.41, -1.22], "W75": [2.02, 0.68, -1.24], "O121": [-2.13, 1.27, 0.35], "O110": [2.43, -0.62, 0.37], "O237": [-2.18, -1.68, 0.0], "O134": [0.16, -2.86, 0.44], "O117": [-0.08, 2.9, 0.04], "O172": [-0.07, 1.78, 2.36], "W79": [2.24, -2.01, -1.17], "O175": [2.47, 2.19, 0.13], "O240": [-0.34, -1.37, 3.07], "Hf159": [-1.45, -2.56, 1.77], "W73": [-3.13, -0.61, -1.53], "W55": [0.78, -0.32, -3.47], "Hf219": [0.67, 0.38, 3.62]}}}, "other_minima_without_the_electronic_search": {"r²SCAN": [{"eV_higher": 0.29, "bonded_to": "two W and one Hf"}, {"eV_higher": 0.46, "bonded_to": "three W"}, {"eV_higher": 0.57, "bonded_to": "two W"}, {"eV_higher": 1.41, "bonded_to": "one O"}]}, "electrons": {"HSE06": {"oxide_edges_nearest_the_defect_in_the_clean_stack_eV": {"valence": -4.11}, "those_edges_as_the_layer_of_defects_shifts_them_eV": {"valence": -4.09, "conduction": 1.47}, "peaks_that_it_adds_in_that_gap": "none found", "bader_electrons_gained_by_the_electrode": -0.33, "bader_charges": {"H251": -0.41, "W68": 0.72, "W72": 0.59}, "their_changes_from_the_clean_stack": {"W68": 0.15, "W72": 0.1}, "spin_on_the_near_atoms_muB": 0.0, "shift_of_the_oxide's_bands_eV_by_distance_from_that_interface": {"4 Å": 0.02, "7 Å": 0.01, "10 Å": 0.01, "13 Å": 0.0, "16 Å": 0.0}}, "LAK": {"oxide_edges_nearest_the_defect_in_the_clean_stack_eV": {"valence": -3.47}, "those_edges_as_the_layer_of_defects_shifts_them_eV": {"valence": -3.44, "conduction": 1.14}, "peaks_that_it_adds_in_that_gap": "none found", "bader_electrons_gained_by_the_electrode": -0.37, "bader_charges": {"H251": -0.47, "W68": 0.73, "W72": 0.6}, "their_changes_from_the_clean_stack": {"W68": 0.17, "W72": 0.12}, "spin_on_the_near_atoms_muB": 0.0, "shift_of_the_oxide's_bands_eV_by_distance_from_that_interface": {"4 Å": 0.02, "7 Å": 0.02, "10 Å": 0.01, "13 Å": 0.0, "16 Å": 0.01}}, "r²SCAN": {"oxide_edges_nearest_the_defect_in_the_clean_stack_eV": {"valence": -3.37}, "those_edges_as_the_layer_of_defects_shifts_them_eV": {"valence": -3.33}, "peaks_that_it_adds_in_that_gap": "none found", "bader_electrons_gained_by_the_electrode": -0.33, "bader_charges": {"H251": -0.42, "W68": 0.71, "W72": 0.59}, "their_changes_from_the_clean_stack": {"W68": 0.16, "W72": 0.11}, "spin_on_the_near_atoms_muB": 0.0, "shift_of_the_oxide's_bands_eV_by_distance_from_that_interface": {"4 Å": 0.03, "7 Å": 0.02, "10 Å": 0.01, "13 Å": 0.01, "16 Å": 0.01}}, "PBEsol": {"oxide_edges_nearest_the_defect_in_the_clean_stack_eV": {"valence": -3.04}, "those_edges_as_the_layer_of_defects_shifts_them_eV": {"valence": -3.0, "conduction": 0.89}, "peaks_that_it_adds_in_that_gap": "none found", "bader_electrons_gained_by_the_electrode": -0.28, "bader_charges": {"H251": -0.37, "W68": 0.68, "W72": 0.56}, "their_changes_from_the_clean_stack": {"W68": 0.14, "W72": 0.1}, "spin_on_the_near_atoms_muB": 0.0, "shift_of_the_oxide's_bands_eV_by_distance_from_that_interface": {"4 Å": 0.03, "7 Å": 0.02, "10 Å": 0.01, "13 Å": 0.01, "16 Å": 0.01}}}, "run_times": ["survey of an interstitial's places with the learned potential PET-MAD (251 atoms): 138 s on 16 vCPUs (AMD EPYC).", "search of the defect's forms with the learned potential PET-MAD (251 atoms): 245 s on 16 vCPUs (Intel Xeon).", "relaxation with r²SCAN, 8 runs (250 to 251 atoms): 175 to 1,310 s each on 16 vCPUs (AMD EPYC, Intel Xeon).", "single point with r²SCAN, 4 runs (250 to 251 atoms): 320 to 1,215 s each on 32 vCPUs (AMD EPYC).", "relaxations with a learned potential, and not DFT (251 atoms): 13 s on one shared H100.", "single point with HSE06 (250 atoms): 222 s on one H100.", "single point with HSE06 (251 atoms): 240 s on one H200.", "single point with LAK, 2 runs (250 to 251 atoms): 974 to 1,434 s each on 32 vCPUs (AMD EPYC).", "single point with PBEsol, 2 runs (250 to 251 atoms): 487 to 1,271 s each on 32 vCPUs (AMD EPYC, Intel Xeon)."]}